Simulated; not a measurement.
{"formula": "NbFeP", "space_group": "Pnma", "property": "surface energy and work function", "of": {"face": "(2 1 0)", "termination": "P, with Nb at 0.23 Å beneath it as cut"}, "method": {"name": "r²SCAN on a slab", "program": "dft", "known_error": "In our r²SCAN tests, work functions were 0.2 eV too low on average and up to 0.7 (37 faces of 16 crystals), and five elements' mean surface energies within 21% of measurement; compounds' are untested."}, "notes": ["The slab has no spin, so any moment that Fe would take up at the face is left out.", "The surface stress is rough: in our test on one face of a metal, it went from 0.8 to 1.9 N/m with the mesh and the thickness.", "The cut breaks 18.5 Nb–Fe (2.72 to 2.85 Å), 12.3 Fe–P (2.23 to 2.24 Å), 12.3 Nb–P (2.59 Å), 9.2 Nb–Nb (3.04 to 3.22 Å) and 3.1 Fe–Fe (2.63 Å) bonds per nm², for the two new faces together.", "The slab is bare and stoichiometric. A learned potential (PET-OMat) chose its cut and starting positions, from which r²SCAN relaxed it. A reconstruction may have been missed, and no other thickness was tried."], "structure": {"cell": {"a": 6.12, "b": 3.577, "c": 6.892}, "sites": [["Nb", "4c", 0.0201, 0.25, 0.1774], ["Fe", "4c", 0.1407, 0.25, 0.5628], ["P", "4c", 0.2792, 0.25, 0.8828]], "relaxed_in": "r²SCAN", "starting_structure": "a calculated one from the Materials Project", "slab": {"atoms": 60, "thickness_A": 11.6, "surface_cell": {"a": 6.89, "b": 9.41, "gamma": 90.0}}}, "values": {"surface_energy_J_per_m2": 2.38, "work_function_eV": 4.35, "tensile_surface_stress_averaged_over_directions_N_per_m": 3.1, "outer_atoms_move_out_from_slab_middle_A": {"P": 0.0}}, "ground_state": {"method": "r²SCAN", "program": "dft", "energy_above_hull_meV_per_atom": 0, "magnetic_order": "none"}, "run_times": {"this_property": ["The learned potential PET-OMat, first guess at the structure, which DFT may not use (12 atoms): 10 s on 4 vCPUs (AMD EPYC).", "The learned potential PET-OMat, screening and relaxations of candidate slabs, 3 runs (at most 112 atoms): from 47 s (1 face) to 4.5 min (13 faces) on 16 vCPUs (AMD EPYC), summing to 6.2 min.", "r²SCAN relaxation in a fixed cell (60 atoms, 24 k-points, cell with vacuum, 5 steps): 5 s on one H100 GPU.", "r²SCAN single point (60 atoms, 48 k-points, cell with vacuum): 5 s on one H100 GPU.", "r²SCAN single point (12 atoms, 1,344 k-points): 2.4 min on 4 vCPUs (Intel Xeon Platinum 8375C).", "r²SCAN relaxation in a fixed cell, 3 runs (cell with vacuum): from 21 s (24 atoms, 66 k-points, 5 steps) to 1.9 min (48 atoms, 33 k-points, 8 steps) on 16 vCPUs (AMD EPYC), summing to 2.9 min.", "r²SCAN single point, 6 runs: from 17 s (12 atoms, 1,440 k-points) to 88 s (48 atoms, 64 k-points, cell with vacuum) on 16 vCPUs (AMD EPYC), summing to 3.6 min.", "Together these used 3.5 vCPU-hours and 9 s of an H100.", "These runs were for 4 cuts of its faces together."]}}